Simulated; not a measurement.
{"series": "On ScF₃(100) at its fivefold site, Al(CH₃)₃ hands one CH₃ after another to one Sc atom", "what_changes": "the number that the atom has already", "about": "These values are gathered from the members' own records, and the series may have further members that aren't given here. A pair of members is compared in the methods that have both. The methods disagree on it if two put it in opposite orders, each by more than any stated margin, and it's otherwise too close to tell if one is within that margin. Signs are counted likewise. A percentage is null where the mean size is within the margin. Agreement between methods doesn't show that they're right.", "quantities": [{"quantity": "the adsorption energy, in eV", "methods_and_checks": ["A model of a step in thermal atomic layer etching. Materials and reagents are varied systematically, so this pair needn't be a known or workable etch. A star marks what is bound to the surface. Each gas is the one written molecule, though some would condense or form dimers, as those of Al and Ga do strongly. Plane-wave PAW DFT on slabs in the DFT code, with no zero-point terms. A learned potential proposed the structures, r²SCAN+rVV10 converged them, and any other method is a single point on those. This sort missed our check against the temperatures at which chlorosilanes begin to exchange Cl for F on fluoride powders, which tests only an order. Over 14 cases, the path's highest point over the free reagent in r²SCAN+rVV10 put 16 of 22 like pairs (73%) in the measured order, where the mark was 75% and chance gives 50%. No other reagent or sort of surface was tested. Si(CH₃)₄, which doesn't react, lay above SiCl₄ on 5 of the 5 fluorides that have both values, where the mark was 5 of 6. No single step's measured barrier was found. RPBE has no dispersion term, so can put a state that dispersion binds, as it does a large adsorbed molecule, far too high. The methods' agreement is therefore also counted without it. A search with twice the effort and another seed led DFT to a highest saddle or a product over 0.1 eV lower in 8 of 28 repeated cases (by up to 1.19 eV), and to another sort of outcome in 3. On bare oxides alone, it found a lower one in 4 of 7. "], "members": [{"member": "0", "note": "F* + Al(CH₃)₃ → CH₃* + AlF(CH₃)₂. The gas is bound as an adduct, by its Al to the surface's F. Its own record lists a doubt.", "r²SCAN+rVV10": -1.96, "HSE06-D3(BJ)": -1.8, "rev-vdW-DF2": -1.51, "RPBE": -0.4, "ωB97M-V": -1.9}, {"member": "1", "note": "F* + Al(CH₃)₃ → CH₃* + AlF(CH₃)₂. The gas is bound as an adduct, by its Al to the surface's F. Its starting surface lies 0.1 eV above its lowest form. Its starting surface may be metastable. Its own record lists a doubt.", "r²SCAN+rVV10": -1.94, "HSE06-D3(BJ)": -1.79, "rev-vdW-DF2": -1.49, "RPBE": -0.39, "ωB97M-V": -1.88}, {"member": "2", "note": "F* + Al(CH₃)₃ → CH₃* + AlF(CH₃)₂. The gas is bound as an adduct, by its Al to the surface's F. The forms with several ligands are from one search alone. Its starting surface lies 0.8 eV above its lowest form. Its own record lists a doubt. ", "r²SCAN+rVV10": -2.04, "HSE06-D3(BJ)": -1.88, "rev-vdW-DF2": -1.57, "RPBE": -0.43, "ωB97M-V": -1.98}], "agreement": {"margin": 0.03, "all methods but RPBE": {"on_each_member's_sign": {"agree": 3, "disagree": 0}, "on_each_pair's_order": {"agree": 2, "disagree": 0, "too_close_to_tell": 1}}, "all methods": {"on_each_member's_sign": {"agree": 3, "disagree": 0}, "on_each_pair's_order": {"agree": 1, "disagree": 0, "too_close_to_tell": 2}}, "HSE06-D3(BJ) against r²SCAN+rVV10": {"on_each_member's_sign": {"agree": 3, "disagree": 0}, "on_each_pair's_order": {"agree": 2, "disagree": 0, "too_close_to_tell": 1}, "mean_difference": 0.157, "mean_absolute_difference_as_percent_of_the_mean_size": 7.9, "mean_absolute_difference_in_changes_between_members_as_percent_of_their_mean_size": 10.0}, "rev-vdW-DF2 against r²SCAN+rVV10": {"on_each_member's_sign": {"agree": 3, "disagree": 0}, "on_each_pair's_order": {"agree": 2, "disagree": 0, "too_close_to_tell": 1}, "mean_difference": 0.457, "mean_absolute_difference_as_percent_of_the_mean_size": 23.1, "mean_absolute_difference_in_changes_between_members_as_percent_of_their_mean_size": 20.0}, "ωB97M-V against r²SCAN+rVV10": {"on_each_member's_sign": {"agree": 3, "disagree": 0}, "on_each_pair's_order": {"agree": 2, "disagree": 0, "too_close_to_tell": 1}, "mean_difference": 0.06, "mean_absolute_difference_as_percent_of_the_mean_size": 3.0, "mean_absolute_difference_in_changes_between_members_as_percent_of_their_mean_size": 0.0}, "RPBE against r²SCAN+rVV10": {"on_each_member's_sign": {"agree": 3, "disagree": 0}, "on_each_pair's_order": {"agree": 1, "disagree": 0, "too_close_to_tell": 2}, "mean_difference": 1.57, "mean_absolute_difference_as_percent_of_the_mean_size": 79.5, "mean_absolute_difference_in_changes_between_members_as_percent_of_their_mean_size": 60.0}}}, {"quantity": "the reaction energy, in eV", "methods_and_checks": ["A model of a step in thermal atomic layer etching. Materials and reagents are varied systematically, so this pair needn't be a known or workable etch. A star marks what is bound to the surface. Each gas is the one written molecule, though some would condense or form dimers, as those of Al and Ga do strongly. Plane-wave PAW DFT on slabs in the DFT code, with no zero-point terms. A learned potential proposed the structures, r²SCAN+rVV10 converged them, and any other method is a single point on those. This sort missed our check against the temperatures at which chlorosilanes begin to exchange Cl for F on fluoride powders, which tests only an order. Over 14 cases, the path's highest point over the free reagent in r²SCAN+rVV10 put 16 of 22 like pairs (73%) in the measured order, where the mark was 75% and chance gives 50%. No other reagent or sort of surface was tested. Si(CH₃)₄, which doesn't react, lay above SiCl₄ on 5 of the 5 fluorides that have both values, where the mark was 5 of 6. No single step's measured barrier was found. RPBE has no dispersion term, so can put a state that dispersion binds, as it does a large adsorbed molecule, far too high. The methods' agreement is therefore also counted without it. A search with twice the effort and another seed led DFT to a highest saddle or a product over 0.1 eV lower in 8 of 28 repeated cases (by up to 1.19 eV), and to another sort of outcome in 3. On bare oxides alone, it found a lower one in 4 of 7. "], "members": [{"member": "0", "note": "F* + Al(CH₃)₃ → CH₃* + AlF(CH₃)₂. Its own record lists a doubt.", "r²SCAN+rVV10": 0.67, "HSE06-D3(BJ)": 0.79, "rev-vdW-DF2": 0.69, "RPBE": 0.9, "ωB97M-V": 0.65}, {"member": "1", "note": "F* + Al(CH₃)₃ → CH₃* + AlF(CH₃)₂. Its starting surface may be metastable. The surfaces before and after are each in the lowest form that was found with the ligand on that atom, and not the path's own. With 2 CH₃, a form with a ligand on a neighbouring atom may lie lower. r²SCAN+rVV10 chose those forms, and in RPBE the path's own starting surface is lower. Its own record lists a doubt.", "r²SCAN+rVV10": 0.55, "rev-vdW-DF2": 0.52, "RPBE": 0.62, "HSE06-D3(BJ)": 0.53, "ωB97M-V": 0.56}, {"member": "2", "note": "F* + Al(CH₃)₃ → CH₃* + AlF(CH₃)₂. The surfaces before and after are each in the lowest form that was found with the ligand on that atom, and not the path's own. With 3 CH₃, a form with a ligand on a neighbouring atom may lie lower. Its own record lists a doubt.", "r²SCAN+rVV10": 1.09, "rev-vdW-DF2": 1.18, "RPBE": 1.62, "HSE06-D3(BJ)": 1.22, "ωB97M-V": 1.1}], "agreement": {"margin": 0.03, "all methods but RPBE": {"on_each_member's_sign": {"agree": 3, "disagree": 0}, "on_each_pair's_order": {"agree": 3, "disagree": 0}}, "all methods": {"on_each_member's_sign": {"agree": 3, "disagree": 0}, "on_each_pair's_order": {"agree": 3, "disagree": 0}}, "HSE06-D3(BJ) against r²SCAN+rVV10": {"on_each_member's_sign": {"agree": 3, "disagree": 0}, "on_each_pair's_order": {"agree": 3, "disagree": 0}, "mean_difference": 0.0767, "mean_absolute_difference_as_percent_of_the_mean_size": 11.7, "mean_absolute_difference_in_changes_between_members_as_percent_of_their_mean_size": 27.8}, "rev-vdW-DF2 against r²SCAN+rVV10": {"on_each_member's_sign": {"agree": 3, "disagree": 0}, "on_each_pair's_order": {"agree": 3, "disagree": 0}, "mean_difference": 0.0267, "mean_absolute_difference_as_percent_of_the_mean_size": 6.1, "mean_absolute_difference_in_changes_between_members_as_percent_of_their_mean_size": 22.2}, "ωB97M-V against r²SCAN+rVV10": {"on_each_member's_sign": {"agree": 3, "disagree": 0}, "on_each_pair's_order": {"agree": 3, "disagree": 0}, "mean_difference": 0.0, "mean_absolute_difference_as_percent_of_the_mean_size": 1.7, "mean_absolute_difference_in_changes_between_members_as_percent_of_their_mean_size": 5.6}, "RPBE against r²SCAN+rVV10": {"on_each_member's_sign": {"agree": 3, "disagree": 0}, "on_each_pair's_order": {"agree": 3, "disagree": 0}, "mean_difference": 0.277, "mean_absolute_difference_as_percent_of_the_mean_size": 35.9, "mean_absolute_difference_in_changes_between_members_as_percent_of_their_mean_size": 85.2}}}]}